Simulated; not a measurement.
{"formula": "NdRh3B2", "space_group": "P6/mmm", "property": "electric field gradients and quadrupole couplings", "method": {"name": "r²SCAN", "program": "our DFT code", "known_error": "In our tests on 74 crystals, 83 quadrupole couplings of various elements lay typically 10% from the measured ones, and within 25% four times in five, though small ones can be far off."}, "notes": ["The gradients are for atoms at rest. Vzz is the tensor's principal value of largest size. A coupling is the size of eQVzz/h, for the isotope's tabulated quadrupole moment Q (Stone, IAEA, INDC(NDS)-0833, 2021).", "In our tests on five metals of lanthanides with 4f in the core, each relaxed in both codes, our DFT code's and VASP's gradients at atoms other than the lanthanide and Pt differed by up to a quarter, and small ones and their asymmetries by more.", "Any hyperfine field from the 4f moments of Nd is left out.", "The remaining notes are on the crystal's structure and ground state.", "Nd is calculated as trivalent, with its 4f electrons held in the core, so their moment and levels are left out. Its PAW file is pslibrary's, regenerated with an added f projector that was set by agreement with VASP."], "caution": "Some of these results are doubtful; see the notes after them.", "values": {"sites": {"Nd": {"Vzz_1e21_V_per_m2": null}, "Rh": {"Vzz_1e21_V_per_m2": 4.87, "asymmetry": 0.86}, "B": {"Vzz_1e21_V_per_m2": -0.31, "asymmetry": 0.0, "Vzz_axis": "along c", "isotope": "11B", "quadrupole_coupling_size_MHz": 0.301, "highest_NQR_line_MHz": 0.151}}}, "structure": {"cell": {"a": 5.458, "c": 3.124}, "sites": [["Nd", "1a", 0, 0, 0], ["Rh", "3g", 0.5, 0, 0.5], ["B", "2c", "1/3", "2/3", 0]], "relaxed_in": "r²SCAN", "starting_structure": "a measured one from the Crystallography Open Database"}, "ground_state": {"method": "r²SCAN", "program": "our DFT code", "energy_above_hull_meV_per_atom": 13, "magnetic_order_without_4f_moments": "none"}, "notes_on_the_results": {"notes": ["In 10²¹ V/m², Vzz comes out as +29.0 (asymmetry 0.00) at Nd. That isn't given as a value, since the 4f electrons are frozen as a round shell, which leaves out their own gradient.", "By Löwdin's projections, B's p orbital along the axis of Vzz holds 0.86 electrons, and the two across it 0.82 each on average. These counts move charge from anions to cations, so they compare only between sites with like neighbours, and to about 0.03 electron. In our tests an imbalance of under 0.2 electron followed the gradient poorly.", "At Rh, a coarser mesh of k-points may change the gradient by up to a quarter, or by 0.04 × 10²¹ V/m² where it is small.", "Where the asymmetry is near 1, Vzz's sign and axis say little."]}, "run_times": {"this_property": ["Our DFT code, r²SCAN single point with electric field gradients, 2 runs (6 atoms): 17 s (2,880 k-points) and 26 s (5,850 k-points) on 4 vCPUs (AMD EPYC).", "Our DFT code, r²SCAN single point (6 atoms, 1,296 k-points): 11 s on 4 vCPUs (AMD EPYC).", "Together these used 3.6 vCPU-minutes."]}}